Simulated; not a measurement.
{"formula": "InGaP2", "space_group": "I-42d", "property": "point defect", "of": {"defect": "P on Ga's site"}, "method": {"name": "r²SCAN supercell at one k-point, searched from several starting structures in PBEsol, corrected for its size, and set against HSE06's band edges", "program": "VASP 6.6.1, with our DFT code for the band edges and the permittivity, and pydefect 0.10.1 for the correction", "known_error": "This sort of defect wasn't checked systematically, but donors' levels deeper than 0.1 eV were 0.4 eV from measured ones on average, and anion vacancies' 0.6 eV; formation energies were 0.5 eV off for Schottky and Frenkel pairs, nearly all in halides, and a like calculation of neutral oxygen vacancies was 0.8 eV off."}, "notes": ["Charges from +2 to −4 were calculated, in a supercell of 48 atoms whose images lie 10.6 Å apart. There, at one mean-value k-point, away from Γ, VASP relaxed 20 defect structures with PBEsol, and then, with r²SCAN, the best at each charge that the defect held. A relaxation stops, often at its first step in the second functional, once it is predicted to gain under 4 meV more in the first or 8 meV in the second, and that gain is counted. One that runs out of steps may have up to 50 meV left. The size correction (after Kumagai and Oba) uses a static permittivity of 12.1 to 12.2 by axis.", "The remaining notes are on the crystal's structure and ground state.", "The gap in r²SCAN is typically 20 to 30% too narrow, by our tests."], "caution": "Some of these results are doubtful; see the notes after them.", "values": {"host_band_gap_eV": 1.97, "stable_charges": [2, 1, 0, -1], "transition_levels": [{"charges": "+2/+1", "above_valence_band_eV": 1.05, "below_conduction_band_eV": 0.91}, {"charges": "+1/0", "above_valence_band_eV": 1.11, "below_conduction_band_eV": 0.85}, {"charges": "0/-1", "above_valence_band_eV": 1.92, "below_conduction_band_eV": 0.05}], "formation_energy_with_fermi_level_at_valence_band_top_eV": {"+2": -0.27, "+1": 0.79, "0": 1.89, "-1": 3.81, "-2": 5.93, "-3": 8.72}, "formation_energy_with_fermi_level_in_mid_gap_eV": 1.69, "growth_for_these_energies": {"favours_the_defect": "most", "chemical_potentials_from_elements_at_0_K_eV": {"P": 0.0, "Ga": -1.05}, "in_equilibrium_with": ["the phases into which the crystal would decompose, in its place", "elemental P", "solid InP from the Materials Project"]}, "opposite_growth": {"chemical_potentials_from_elements_at_0_K_eV": {"P": -0.76, "Ga": -0.3}, "in_equilibrium_with": ["the phases into which the crystal would decompose, in its place", "elemental In", "solid GaP from the Materials Project"], "adds_to_formation_energy_eV": 1.51}, "unpaired_electrons": {"+2": 0, "+1": 1, "0": 0, "-1": 1}, "capture_of_a_carrier": {"charge_before": 1, "captures": "hole", "zero_phonon_line_eV": 1.06, "relaxation_energy_eV": 0.3, "mean_phonon_energy_meV": 33, "huang_rhys_factor": 9.0, "classical_barrier_to_nonradiative_capture_eV": 0.48, "emission_peak_if_radiative_eV": 0.76, "emission_width_at_300_K_eV": 0.31}}, "structure": {"cell": {"a": 5.69, "c": 11.279}, "sites": [["In", "4a", 0, 0, 0], ["Ga", "4b", 0, 0, 0.5], ["P", "8d", 0.2771, 0.25, 0.125]], "relaxed_in": "r²SCAN", "starting_structure": "a calculated one from the Alexandria database"}, "ground_state": {"method": "r²SCAN", "program": "our DFT code", "energy_above_hull_meV_per_atom": 12, "magnetic_order": "none"}, "notes_on_the_results": {"notes": ["Aligned by the mean electrostatic potential, HSE06's valence-band top lies 0.25 eV below r²SCAN's, and its conduction-band bottom 0.13 eV above r²SCAN's, whose gap is 1.59 eV with the supercell's settings. Unless it is said below, a deep level stays put while those edges move, so its depth changes by that edge's shift.", "At a charge of +2, it has 4 P at 2.24 Å, where Ga had 4 P at 2.37 Å. At a charge of +1, with one unpaired electron and 69% of the atoms' spin on four P, it has 4 P at 2.28 to 2.34 Å, where Ga had 4 P at 2.37 Å. At a charge of 0, it has 3 P at 2.23 Å, where Ga had 4 P at 2.37 Å (of which 1 P is now 3.51 Å away), and lies 1.3 Å off the site. At a charge of −1, with one unpaired electron and 58% of the atoms' spin on two P, it has 3 P at 2.18 to 2.48 Å, where Ga had 4 P at 2.37 Å (of which 1 P is now 3.51 Å away), and lies 1.3 Å off the site.", "These energies put the crystal 12 meV per atom above its competing phases of other formulas, which is within the functional's error, so it is taken as level with them, which narrows the chemical potentials' range or fixes them.", "At a charge of +1 the defect can capture a hole from the valence-band top, which frees 1.06 eV. The atoms then move, by 1.9 amu^½ Å in mass-weighted distance, and give 0.30 eV to phonons, so the emission peaks at 0.76 eV. Of that relaxation, 0.06 eV is the correction for the cell's size, mostly for the ions' polarisation beyond it. The motion and its forces are only those within the cell. By the forces that set off that motion, the phonons' mean energy is 33 meV, and so the Huang–Rhys factor is 9.0. That makes the band 0.23 eV wide at half its height in the cold, and 0.31 eV at 300 K. The two states' parabolas cross 0.48 eV up, which is the classical barrier to capture without light. Any error in HSE06's gap passes into these energies. Stiff modes rule the phonons' mean energy, so the Huang–Rhys factor is a lower bound. In our tests in GaN, this method's emission peaks were 0.15 to 0.9 eV too low.", "With the Fermi level at the valence-band top, the formation energy is 11.46 eV at a charge of −4. By these runs that charge is never stable, and in a larger cell the defect may not keep it.", "With the Fermi level less than 0.14 eV above the valence-band top its energy is below zero, so it would form until it had pushed the Fermi level back.", "At a charge of −2 and −3, where it isn't stable, the last carriers may be the band's own, which only so small a cell holds near the defect. The level (0/−1) lies inside r²SCAN's own conduction band, and would leave the gap if it moved with that edge to HSE06's. The level (0/−1) lies so near the conduction-band bottom that the charge −1 may not be stable. The charge +1 is stable by only 0.03 eV, which is within this method's error, so it may not be stable at all. Only the nearest neighbours are listed, so longer bonds may be left out.", "The remaining notes are on the crystal's structure and ground state.", "Learned potentials relaxed some other structures of this formula and put them higher, and DFT didn't calculate them, so one may still be lower."]}, "run_times": {"this_property": ["Our DFT code, r²SCAN single point (8 atoms, 75 k-points): 7 s on 4 vCPUs (AMD EPYC).", "Our DFT code, HSE06 single point with band energies (8 atoms, 75 k-points, bands at 3 k-points): 41 s on 16 vCPUs (Intel Xeon).", "Our DFT code, r²SCAN single point with band energies (8 atoms, 5×5×5 k-mesh, bands at 4 k-points): 5 s on 4 vCPUs (AMD EPYC).", "Our DFT code, r²SCAN DFPT Γ-point phonons, permittivity and Born charges with their ground state (8 atoms, 75 k-points, 8×8×8 k-mesh for the density and further k-points of its own for the field's response): 34 s on 16 vCPUs (AMD EPYC).", "pydefect, finite-size charge corrections, 25 runs: 2 s each on 4 vCPUs, summing to 50 s.", "Its runs, timed or not, include those on the perfect crystal, and any on an element, but not those behind its hull of competing phases."]}}